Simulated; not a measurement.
{"formula": "Ho2Mo2C3", "space_group": "C2/m", "property": "electron–phonon coupling and superconductivity", "method": {"name": "Harmonic phonons and their coupling to the electrons by linear response in r²SCAN, without spin–orbit coupling, and then the isotropic Eliashberg equations, with an assumed μ* of 0.13, the conventional value (arXiv:cond-mat/9604124), which we take at the phonons' root mean square energy", "program": "our DFT code", "known_error": "In our tests on 39 superconductors it gave 0.3 to 5.5 times the measured transition temperature, and typically 1.3 times, on 20 its λ was typically 1.5 times the value inferred from experiment, and a few metals that hardly superconduct, or don't, got transitions of up to 12 K, but no crystal in those tests has 4f moments."}, "notes": ["The mesh of phonons stands for a supercell 13 Å wide. The electrons' smearing of 0.4 eV, with which the phonons were calculated, can hide a weak charge-density wave. For the sums over the Fermi surface, the phonons and their coupling were interpolated onto a much denser mesh.", "The 4f moments of Ho, which would break the pairs and could remove any transition, are left out.", "Our own script gets the gap at 0 K, which is Δ and not 2Δ, from the isotropic transition by Mitrović's fit, the coherence length from that gap, and the penetration depth from λ and the plasma energy, as means over directions for a crystal without defects.", "The remaining notes are on the crystal's structure and ground state.", "Ho is calculated as trivalent, with its 4f electrons held in the core, so their moment and levels are left out. Its PAW file is pslibrary's, regenerated with an added f projector that was set by agreement with VASP."], "caution": "Some of these results are doubtful; see the notes after them.", "values": {"electron_phonon_coupling_lambda": 0.47, "lambda_by_the_element_that_moves": {"Ho": 0.16, "Mo": 0.13, "C": 0.18}, "three_lowest_branches_share_of_lambda_percent": 21, "most_strongly_coupled_share_of_the_zone_that_gives_half_of_lambda_percent": 37, "superconducting_temperature_without_4f_moments_K": 1.3, "superconducting_temperature_at_other_mu_star_without_4f_moments_K": {"0.10": 2.5, "0.16": 0.62}, "superconducting_temperature_anisotropic_without_4f_moments_K": 1.8, "superconducting_temperature_by_mcmillans_formula_without_4f_moments_K": 1.7, "superconducting_temperature_by_allen_and_dynes_formula_without_4f_moments_K": 1.8, "superconducting_gap_without_4f_moments_meV": 0.2, "gap_spread_without_4f_moments_percent": 70, "london_penetration_depth_without_4f_moments_nm": 92, "coherence_length_without_4f_moments_nm": 210, "sommerfeld_coefficient_with_phonon_enhancement_mJ_per_K2_per_mol_of_formula_units": 10, "states_of_both_spins_at_fermi_level_per_eV_per_atom": 0.42, "plasma_energy_eV": 2.6, "root_mean_square_fermi_speed_1e6_m_per_s": 0.3, "coupling_weighted_logarithmic_mean_phonon_energy_meV": 28, "coupling_weighted_root_mean_square_phonon_energy_meV": 44, "lambda_times_mean_square_phonon_energy_meV2": 890, "phonon_energy_below_which_half_of_lambda_lies_meV": 25, "highest_phonon_energy_meV": 93}, "structure": {"cell": {"a": 11.26, "b": 3.376, "c": 5.662, "beta": 107.89}, "sites": [["Ho", "4i", 0.3862, 0, 0.6799], ["Mo", "4i", 0.1499, 0, 0.8743], ["C", "2a", 0, 0, 0], ["C", "4i", 0.2719, 0, 0.2426]], "relaxed_in": "r²SCAN", "starting_structure": "a calculated one from the Materials Project"}, "ground_state": {"method": "r²SCAN", "program": "our DFT code", "energy_above_hull_meV_per_atom": 31, "magnetic_order_without_4f_moments": "none"}, "notes_on_the_results": {"notes": ["The density of states is averaged over much less than 0.1 eV, and a mean over that range differs from it.", "The anisotropic transition temperature is from equations that let the gap vary over the Fermi surface, and follow the density of states away from the Fermi level. At a quarter of that temperature, the middle 90% of the states at the Fermi level have gaps of 0.19 to 0.37 meV, a spread of 70% of their mean.", "With an eighth of the points on the mesh for the Fermi surface, λ comes out within 1%, and the transition within 0.1 K. The full mesh's density of states is within 3% of the converged one. The phonons' own mesh wasn't refined. At q = (0, 0, 0.5), q = (0.5, 0.5, 0) and q = (1, 0, −0.5) in the reciprocal axes of the cell that is given, where a distortion would double the primitive cell, the phonons are merely interpolated, so an instability there could be missed.", "The remaining notes are on the crystal's structure and ground state.", "The crystal lies 31 meV per atom above another structure of this formula, a measured one (COD 1521828) in space group C2/m too but with its atoms arranged differently."]}, "run_times": {"this_property": ["Our DFT code, r²SCAN single point (7 atoms, 96 k-points): 8 s on 4 vCPUs (Intel Xeon).", "Our DFT code, r²SCAN single point (7 atoms, 972 k-points): 5 s on 16 vCPUs (AMD EPYC).", "Our DFT code, r²SCAN relaxation (7 atoms, 432 k-points, 3 steps): 4 s on 16 vCPUs (AMD EPYC).", "Our DFT code, r²SCAN DFPT electron–phonon coupling with its ground state, Boltzmann resistivity and Eliashberg equations (7 atoms, 432 k-points, 16-point q-mesh, 8,192-point fine k- and q-mesh): 46 min on 60 vCPUs (Intel Xeon).", "Together these used 46 vCPU-hours."]}}